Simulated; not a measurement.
{"formula": "Mn2N", "space_group": "Pbcn", "property": "dilute substitutional solute", "of": {"solute": "Zr", "on_the_site_of": "Mn"}, "method": {"name": "r²SCAN supercell, relaxed in a fixed cell and corrected for its strain", "program": "dft", "known_error": "In pure non-magnetic metals, plain r²SCAN missed 22 measured heats of solution by 0.13 eV on average and up to 0.5, 32 changes of volume by 0.6 Å³ and up to 3.8, with transition metals' the worst, and 18 bindings with a vacancy by 0.07 eV and up to 0.2, and all three heats at saturation were 0.3 to 0.7 eV too high; no compound was checked; no magnet was checked in this functional."}, "notes": ["One atom of Zr took the place of one of Mn in an antiferromagnetic supercell of 96 atoms that repeats every 10.9 Å, and the atoms were relaxed in the fixed cell. Each of two unlike sites was calculated.", "The remaining notes are on the crystal's structure and ground state.", "r²SCAN can give a metal moments that are too large, or that the real one lacks, and can choose the wrong order.", "r²SCAN's large moments on Mn made several metals' volumes over 5% too large in our tests."], "caution": "The crystal's structure or ground state is in some doubt; see the notes after the results.", "values": {"replaces": "Mn", "heat_of_solution_from_its_element_eV": -0.94, "chemical_potential_of_the_replaced_atom_for_that_heat_from_its_element_eV": -0.04, "heat_of_solution_at_saturation_eV": 1.56, "change_of_volume_Å3_per_solute_atom": 7.0, "solute_moment_μB": 0.1}, "structure": {"cell": {"a": 4.641, "b": 5.756, "c": 4.984}, "sites": [["Mn", "8d", 0.2473, 0.1255, 0.0874], ["N", "4c", 0, 0.3705, 0.25]], "relaxed_in": "r²SCAN", "starting_structure": "a calculated one from the Materials Project"}, "ground_state": {"method": "r²SCAN", "program": "dft", "energy_above_hull_meV_per_atom": 38, "magnetic_order": "antiferromagnetic"}, "notes_on_the_results": {"notes": ["Its heat of solution on Mn is −0.94 eV, counted from ω-Zr (space group P6/mmm, lower in r²SCAN than its usual form), so dissolving it gives off heat. By these energies the host lies above a mixture of other phases, and so can't grow in equilibrium. The conditions that those would set stand in for its growth, with a chemical potential, counted from the element at 0 K, of −0.04 eV for Mn. The heat would be −0.71 eV on Mn. At saturation the heat on Mn is 1.56 eV, with chemical potentials, counted from the elements at 0 K, of −2.50 eV for Zr and −0.04 eV for Mn, in equilibrium with solid Mn₃N₂ from the Materials Project, solid Mn₄N from the Materials Project and solid ZrN from our own calculations. That heat depends on how stable solid ZrN really is, for which only a predicted structure was used. The higher the heat at saturation, the less dissolves there. The other elements' sites weren't calculated, and may be cheaper. The host lies 38 meV per atom above its competing phases of other formulas, and is taken as level with them for the chemical potentials, which is a convention: setting them by the host and some of those phases could move a heat by many times that much.", "With the Zr on Mn, relaxing moves the nearest atoms: 3 N by 0.11 Å outwards on average. The Zr ends 0.03 Å off the site, and as nearest neighbours has 3 N at 2.12 to 2.16 Å. By the cell's stress and the host's bulk modulus, each atom of Zr would swell the crystal by 7.0 Å³, or 63% of a mean atom's volume. For the fixed cell's strain, 0.01 eV has been taken off its energy there. For a large misfit, larger cells changed the heats by up to 0.2 eV in our three tests, and may change them by more. The Zr has a moment of 0.12 μB. A real solute's may fluctuate or be screened, which this calculation can't show, and its size and heat depend on it. The cell has a net moment of 3.49 μB, against the solute's.", "On Mn the Zr would change the volume by +7.6 Å³, has next to no moment, and has 3 N at 2.11 to 2.17 Å.", "No site between the atoms was calculated. Each cell was relaxed again after the Zr had been pushed 0.3 Å off its place, so that no symmetry could hold it. That gained no more than 0.02 eV. A lower form may still have been missed. Zero-point motion and the entropy of vibrations are left out.", "The remaining notes are on the crystal's structure and ground state.", "Another structure of this formula, one built by analogy in space group P4_2/mnm, lies 33 meV per atom below the crystal.", "A non-collinear magnetic order, of which none was calculated, is likely to be lower.", "In its magnetic order, a distortion strains the crystal by up to 0.2% and shifts atoms by up to 0.04 Å, which is averaged out in the structure that is given."]}, "run_times": {"this_property": ["Choice of a supercell: 2 s on 16 vCPUs (Intel Xeon).", "r²SCAN single point (24 atoms, 600 k-points, spin-polarised): 42 s on 16 vCPUs (AMD EPYC).", "r²SCAN single point, 2 runs (24 atoms, 600 k-points, spin-polarised): 4 s each on one H100 GPU.", "r²SCAN single point, 4 runs (96 atoms, 16 k-points, spin-polarised): 2.1 to 2.4 min each on 16 vCPUs (AMD EPYC), summing to 9.0 min.", "r²SCAN single point, 2 runs (96 atoms, 150 k-points, spin-polarised): 6.3 to 13 min each on 32 vCPUs.", "r²SCAN relaxation in a fixed cell, 6 runs (96 atoms, 16 k-points, spin-polarised): from 2.8 min (4 steps) to 6.0 min (6 steps) on 16 vCPUs (AMD EPYC), summing to 25 min.", "Together these used 20 vCPU-hours and 9 s of an H100.", "Its runs, timed or not, include those on the perfect crystal, but not any shared ones behind its elements' energies and its competing phases."]}}